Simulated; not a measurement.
{"formula": "Ti2Rh", "space_group": "I4/mmm", "property": "orbital make-up of the electronic states", "method": {"name": "r²SCAN, with Löwdin's projections of the states", "program": "our DFT code", "known_error": "In our tests on 61 crystals, our DFT code and VASP agreed within 0.05 eV on a centre and 1 point on a share nine times in ten, but another choice of orbitals often changes a share by 10 to 60% of itself, and typically moves a centre by 0.1 eV, or by 0.3 for an early metal's d and 0.7 for a metal's p."}, "notes": ["Our DFT code projects the states on free atoms' orbitals, made orthogonal by Löwdin's method, and our own script averages over energy, so counts and shares are approximate.", "A shell's centre is the mean energy of the middle 80% of its filled states, over all its element's atoms, and its marks are the means around their 10% and 90% points. Its count includes its share of the bonds, so a formally empty shell has one too.", "Energies are from the Fermi level, and states are counted down to −12 eV, or −17 for Ti 3d. A shell may have gaps between its marks, so its centre is a mean and needn't be a level. Weight in a distant band can pull a mark far out, and the centre too.", "Densities of states are of both spins, and are converged to about 5%, except beside narrow peaks and in dips. Those at the Fermi level are averaged over about 0.1 eV, so beside a steep edge they take in its tail.", "The rest of the states lies in shells that aren't named, such as most elements' outer s, or in no orbital, as between the atoms. Most metals' empty p shells aren't projected on, so their neighbours' counts and shares take in part of that weight."], "values": {"filled_shells": {"Ti 3d": {"electrons_per_atom": 2.9, "centre_eV": -1.68, "lower_mark_eV": -4.1, "upper_mark_eV": -0.4}, "Rh 4d": {"electrons_per_atom": 8.3, "centre_eV": -3.44, "lower_mark_eV": -4.6, "upper_mark_eV": -1.9}}, "states_at_the_fermi_level_per_eV_per_atom": 0.4, "mean_states_per_eV_per_atom_in_ranges_from_the_fermi_level": {"−1.5 to 0 eV": 0.97, "−0.3 to 0 eV": 0.47, "0 to 0.3 eV": 0.45, "0 to 1.5 eV": 1.25}, "shares_at_the_fermi_level_percent": {"Ti 3d": 69, "Rh 4d": 13, "the rest": 18}, "states_at_the_fermi_level_per_eV_per_atom_of_its_element": {"Ti 3d": 0.41, "Rh 4d": 0.16}}, "structure": {"cell": {"a": 3.049, "c": 9.808}, "sites": [["Ti", "4e", 0, 0, 0.3384], ["Rh", "2a", 0, 0, 0]], "relaxed_in": "r²SCAN", "starting_structure": "a calculated one from the Materials Project"}, "ground_state": {"method": "r²SCAN", "program": "our DFT code", "energy_above_hull_meV_per_atom": 0, "magnetic_order": "none"}, "notes_on_the_results": {"notes": ["Within 1.5 eV of the Fermi level the density of states, per eV and atom and averaged over about 0.1 eV, is highest (2.85) at +1.25 eV. Within 1.5 eV of the Fermi level it is lowest (0.39) at +0.10 eV."]}, "run_times": {"this_property": ["Our DFT code, r²SCAN single point with density of states (3 atoms, 12×12×12 k-mesh, 22×22×22 k-mesh for the density of states): 19 s on 4 vCPUs (AMD EPYC)."]}}